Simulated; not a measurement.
{"formula": "BaMnN2", "space_group": "Cmce", "property": "band gap", "method": {"name": "HSE06, without phonons or spin–orbit coupling", "program": "dft", "known_error": "In our tests HSE06 left no gap in two magnets that are measured to have one of about 1 eV or more."}, "notes": ["The calculation keeps the crystal's symmetry, so it could miss a gap that needs orbitals or charges to order, or atoms to pair.", "The remaining notes are on the crystal's structure and ground state.", "r²SCAN can give a metal moments that are too large, or that the real one lacks, and can choose the wrong order."], "caution": "The crystal's structure or ground state is in some doubt; see the notes after the results.", "values": {"band_gap_eV": 0.0}, "structure": {"cell": {"a": 5.839, "b": 11.382, "c": 7.741}, "sites": [["Ba", "8f", 0, 0.1606, 0.0634], ["Mn", "8f", 0, 0.0529, 0.6371], ["N", "8e", 0.25, 0.3985, 0.25], ["N", "8f", 0, 0.108, 0.4135]], "relaxed_in": "r²SCAN", "starting_structure": "a calculated one from the Materials Project"}, "ground_state": {"method": "r²SCAN", "program": "dft", "energy_above_hull_meV_per_atom": 0, "band_gap_eV": 0.0, "magnetic_order": "antiferromagnetic"}, "notes_on_the_results": {"notes": ["The remaining notes are on the crystal's structure and ground state.", "Without a U, r²SCAN may turn an insulating nitride with moments into a metal: in our tests HSE06 opened a gap of over 0.3 eV in 12 of 40 such metals."]}, "run_times": {"this_property": ["HSE06 single point with band energies, 2 runs (32 atoms, 32 k-points, bands at 1 k-point, spin-polarised): 79 to 87 s each on 32 vCPUs (AMD EPYC).", "PBEsol+U single point, 5 runs (32 atoms, 8 k-points, spin-polarised): 14 to 23 s each on 4 vCPUs (AMD EPYC), summing to 95 s.", "PBEsol+U search for the lowest filling of the orbitals (32 atoms, 8 k-points, spin-polarised, light settings): 86 s on 4 vCPUs (AMD EPYC).", "Together these used 1.7 vCPU-hours."]}}